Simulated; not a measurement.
{"fragment": "CHCCO", "formula": "C3HO", "face": "Rh(100)", "about": "Part of a network of reactions for the thermal atomic layer deposition of Rh on itself. The slab was cut from the crystal at rev-vdW-DF2's lattice (a = 3.811 Å), and is 7.6 Å thick, with its lowest 60% of atoms held. In rev-vdW-DF2 its surface energy is 14% above that of the lowest face that was tried, (111). In rev-vdW-DF2's tests of this slab with Cl, CO and an adatom, a finer k-mesh than the energies' moved an energy of adsorption by up to 0.01 eV (0.6%), a wider cell (where the site was the same) by 0.007 eV (0.4%), and more held layers by 0.02 eV (1.1%), where the percentages are of those energies' mean size.", "method": "Plane-wave PAW DFT. rev-vdW-DF2 made the structures and vibrations, from starts that learned potentials proposed, and r²SCAN+rVV10, optB88-vdW and RPBE are single points on those structures. optB88-vdW is close kin to rev-vdW-DF2, so their agreement shows little, and RPBE has no dispersion, so it binds large fragments too weakly. A star marks what is adsorbed. Each fragment is alone in its cell on a clean face, where a film that grows is crowded and rough. Energies are electronic, with no zero-point energy unless they say so. The slab is Rh80, with its lowest 48 atoms held, in a cell of 1.16 nm² by 25 Å, with a dipole correction. Its k-mesh is 2×2 shifted for structures and 3×3 for energies, which are extrapolated from a Gaussian smearing of 0.2 eV. Each energy had a search for lower electronic states. rev-vdW-DF2's also tested for a magnet, and the other methods have spin only where it found one. Free molecules and solids were relaxed in rev-vdW-DF2 too, in cells and meshes of their own, and each method has one cutoff for them and the slab. Atoms count as bonded within 1.22 times the sum of their covalent radii plus 0.1 Å, and hollows of different stacking aren't told apart. Wavenumbers are with the slab held still, so by the reduced mass the stretch of a bond to one of its atoms is too low, by up to about half where that atom is much the lighter.", "search": "The learned potential PET-MAD relaxed 112 starts, which were made by docking it at random sites. It then tried 64 changes to the lowest. Another learned potential relaxed 144 more starts. DFT relaxed 4 of the proposed structures.", "known_errors": ["Against 9 binding energies of H, O and small molecules on Ru, Rh and Ir, derived from measurements, the mean absolute error was 0.33 eV (29% of the mean size) in rev-vdW-DF2, 0.49 (43%) in r²SCAN+rVV10, 0.33 (29%) in optB88-vdW and 0.29 (25%) in RPBE. In rev-vdW-DF2, all of them were too strong. RPBE's error is mostly that of NH₃ and two alkanes, which it binds too weakly or not at all. In rev-vdW-DF2, 7 differences between them of over 0.2 eV (0.61 on average) were 25% off, and 100% had the right sign. So rev-vdW-DF2 missed our pass mark (0.2 eV and 25%, with differences under 50% off and 85% right in sign). Trends between faces are barely tested. No measured case had a halogen, a precursor or a large ligand, or was on Mo or a compound.", "A random 75 early fragments were searched again, about three times as hard and from another seed. In rev-vdW-DF2 that found a state over 0.1 eV lower (3% of a mean formation energy) in 6 of them, by at most 0.8 eV. The larger ones among them had had about 50 to 65 starts on PET-MAD, where later ones have 112."], "first_starts_that_became_something_else_on_PET-MAD": {"CCHCO*": 2}, "formation_energy_eV": {"reaction": "3 CH4(g) + H2O(g) → CHCCO* + 6.5 H2(g)", "rev-vdW-DF2": 3.37, "r²SCAN+rVV10": 3.73, "optB88-vdW": 3.38, "RPBE": 4.49, "range": "1.12 eV, 30% of their mean size (0.36 eV without RPBE)", "signs": "agree"}, "in_rev-vdW-DF2": {"bonded": "C to 2 Rh (×2); C to 1 Rh", "bonds_to_the_slab_Å": {"C1–Rh(s)": [2.03, 2.07], "C3–Rh(s)": [2.04, 2.11], "C4–Rh(s)": [2.05]}, "own_bonds_Å": {"C1–H2": 1.1, "C1–C3": 1.43, "C3–C4": 1.42, "C4–O5": 1.19}, "bader_charge_e": -0.41, "bader_charges_e": {"C1": -0.19, "H2": 0.08, "C3": -0.17, "C4": 0.91, "O5": -1.04}, "work_function_eV": {"clean": 5.37, "with_it": 5.46}, "d_band_centre_of_the_bonded_atoms_when_clean_eV": -1.69, "largest_move_of_a_slab_atom_Å": 0.18, "wavenumbers_cm-1": "65 133 226 320 362 375 479 483 591 690 823 1022 1217 1840 2985", "poses_and_their_eV_above_it_on_the_structures_mesh": [["C to 2 Rh (×2); C to 1 Rh", 0.0], ["C to 2 Rh (×2)", 0.13], ["C to 2 Rh (×2); C to 1 Rh", 0.35]], "structure_Å": "C1 0.00 0.00 1.52; H2 0.05 -0.55 2.48; C3 0.01 1.42 1.46; C4 0.82 2.41 2.09; O5 1.12 3.05 3.05; Rh(s) -1.31 -0.56 0.07; Rh(s) 1.38 -0.53 0.08; Rh(s) -1.30 2.15 0.09; Rh(s) 1.45 2.24 0.15"}, "run_times": ["a search for a fragment's poses with the learned potential PET-MAD (85 atoms): 775 s on 16 vCPUs (Intel Xeon).", "relaxations with a learned potential, and not DFT (85 atoms): 19 s on one shared H100.", "rev-vdW-DF2 relaxation of a slab, 5 runs (80 to 85 atoms): 67 to 239 s each on 16 vCPUs (AMD EPYC, Intel Xeon).", "rev-vdW-DF2 single point on a slab, with a search for lower electronic states, 3 runs (80 to 85 atoms): 36 to 509 s each on 16 vCPUs (AMD EPYC).", "r²SCAN+rVV10 single point on a slab, with a search for lower electronic states, 2 runs (80 to 85 atoms): 157 to 216 s each on 16 vCPUs (AMD EPYC).", "optB88-vdW single point on a slab, with a search for lower electronic states, 2 runs (80 to 85 atoms): 129 to 270 s each on 16 vCPUs (Intel Xeon).", "RPBE single point on a slab, with a search for lower electronic states, 2 runs (80 to 85 atoms): 70 to 153 s each on 16 vCPUs (Intel Xeon).", "rev-vdW-DF2 force constants of an adsorbate by finite differences in the DFT code (85 atoms): 669 s on 16 vCPUs (AMD EPYC)."]}